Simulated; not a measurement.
{"formula": "LiGaO2", "space_group": "Pna2_1", "property": "the gap and the moments in a hybrid functional", "method": {"name": "a hybrid functional, starting from the crystal as relaxed in r²SCAN", "program": "dft", "settings": {"hybrid": "r2SCANh"}, "run_in": "r²SCANh", "as_run": ["The DFT code calculated the crystal as relaxed in r²SCAN, with no atom moved, in r²SCANh, which has 10% exact exchange at every range, with the rest of exchange and correlation from r²SCAN."], "in_general": "Bands and any moments are made self-consistent in the hybrid from the ground state's magnetic order, with atoms held and without spin–orbit coupling. The less a crystal screens, the more exact exchange it needs. In our tests against 125 nonmagnetic solids' measured gaps, HSE06 was mostly nearer where PBE0 gave under 5 eV, which averaged 0.5 too wide. PBE0 was nearer above. Beyond 6.5 eV both fell short. The DFT code gives the levels and the moments, and our own scripts find the band edges among them."}, "notes": ["The DFT code calculated the crystal as relaxed in r²SCAN, with no atom moved, in r²SCANh, which has 10% exact exchange at every range, with the rest of exchange and correlation from r²SCAN."], "structure": {"cell": {"a": 5.394, "b": 6.35, "c": 5.007}, "sites": [["Li", "4a", 0.0821, 0.1243, 0], ["Ga", "4a", 0.0828, 0.6261, -0.0042], ["O", "4a", 0.07, 0.6133, 0.6258], ["O", "4a", 0.0911, 0.1374, 0.6053]], "relaxed_in": "r²SCAN", "starting_structure": "a measured one from the Crystallography Open Database"}, "values": {"band_gap_by_r²SCANh_in_eV": 4.85}, "notes_on_the_results": {"notes": ["Band gap (r²SCANh): 4.85 eV, direct, at Γ. r²SCAN's own gap is 3.97 eV, and direct."]}, "run_times": {"this_calculation": ["r²SCANh single point with band energies (16 atoms, 36 k-points, bands at 4 k-points): 74 s on 16 vCPUs (AMD EPYC)."]}}